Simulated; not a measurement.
{"property": "capture of carriers at a defect's level", "host": "α-Al₂O₃", "formula": "Al2O3", "space_group": "R-3c", "defect": "Mg on a site of Al next to Zr on a site of Al", "symbol": "Mg_Al–Zr_Al", "level": "(-1/-2)", "series": ["Capture at the levels of Mg_Al–Zr_Al in α-Al₂O₃", "Capture at the (-1/-2) level of Mg_Al in α-Al₂O₃, alone and with a neighbouring defect", "Capture at the (-1/-2) level of Zr_Al in α-Al₂O₃, alone and with a neighbouring defect"], "method": "Every value is calculated by DFT, and not measured, in our plane-wave PAW DFT code. Each is under its method's name: the screened hybrid HSE06; DD-r²SCAN, which is r²SCAN with a share of 1/ε∞ = 0.322 of unscreened exact exchange; the middle-range hybrid HISS; or plain r²SCAN, whose gap is too narrow. The cell has 190 sites, on r²SCAN's lattice, with one mean-value k-point and smooth cutoffs centred on 510 eV (HSE06 and HISS) and 540 eV (DD-r²SCAN and r²SCAN). Each charge's start came from a search of many sites, shapes and spins in r²SCAN and HSE06, on an earlier build. HSE06 relaxed those starts. To find two states that a downhill path joins, one charge's structure is then given the other charge and relaxed. Each method relaxed both states at those spins, and followed each along the line through the minima, with closed shells kept unpolarised. Lower electronic states were searched for at both minima's structures, and not at the other points. The points take a looser SCF tolerance than the default, which moved a test's energy by under 0.2 meV. Where the carrier leaves its orbital on the defect, the difference of the two curves is extended as a straight line. Levels have Kumagai and Oba's correction (Phys. Rev. B 89, 195205), and count from that method's own band edges. The ions beyond the cell are added, as a second vibration that a point charge displaces, to the relaxation energies, Huang–Rhys factors, light, barriers and cross-sections. Cross-sections follow Alkauskas, Yan and Van de Walle (Phys. Rev. B 90, 075202), on each method's anharmonic curves. All take HSE06's electron–phonon coupling with the bands within 26 meV of the edge, uncorrected for the cell's charge, and a point charge's Sommerfeld factor at HSE06's harmonic mean mass. That analysis is by our own code. There is no spin–orbit coupling, dispersion term, vibrational entropy or narrowing of the gap by vibrations.", "lab_check": {"result": "This kind missed most of the marks that were set before it was compared with measurements. Only its levels passed. The figures are HSE06's, mostly for Si, Ge and GaN, and no gate oxide or silicon nitride was checked.", "levels": "Passed in HSE06 and DD-r²SCAN, and missed in the other two. 55 of 57 were found, and missed by 0.13 eV on average (10% of the gap), and by up to 0.67. DD-r²SCAN's missed by 0.13, HISS's by 0.18 and r²SCAN's by 0.28. Differences within a host missed by 0.14 eV, which is 90% of their mean size, though those over 0.2 eV had the right sign in 93% of pairs. The only three in oxides (Ga₂O₃ and ZnO) were all about 0.4 eV too shallow (34 to 71% of their depth). HSE06's gaps of GaN and AlN are 8% too narrow, and the other hybrids' 5 to 16% too wide. Oxides' gaps may be further off.", "relaxation_energies": "Missed. 20 were too large by 0.17 eV on average (53% of the measured mean), as an offset and not a factor, and the other hybrids' were larger still. In GaN about 0.07 eV of that comes from how the measured ones are defined. Changes within a host were good to 28%, and those over 0.1 eV had the right sign in 96% of pairs. Ten phonon energies were 37% too low, largely as they leave out the ions beyond the cell.", "light": "Missed. All 16 energies were too low, by 0.45 eV on average (17%; DD-r²SCAN's missed by 12% and HISS's by 11%) and by up to 1.3 in ZnO, though changes over 0.2 eV within a host all had the right sign. Ten widths in GaN were within 11% on average, but their order was unreliable.", "cross_sections": "Missed badly. 30 of 44 got a value. The 16 that release under three times their relaxation energy were off by a median factor of 10, and by up to 10⁵. The other 14 were off by a median factor of about 6,000, and by up to 10¹⁰ or more, nearly all too low, as were all 7 at attractive centres.", "barriers": "Missed. The cross-sections' own had a value for only 11, which missed by 0.02 eV on average, or as much as their size. Of the 16 classical barriers on the curves, 8 were under 0.1 eV, and the rest were 0.12 to 2.3 eV. So a high barrier or a small cross-section here doesn't show that the real capture is slow."}, "known_error": "A random sample, of 69 levels of 25 defects, was repeated in HSE06 in a cell about twice as large, at one k-point. In gaps over 2 eV the levels moved by 0.3% of the gap on average, the relaxation energies by 1.5% of their mean and the barriers by 5% of theirs. In narrower gaps those were 1.3%, 7% and 27%, the last mostly in a few cases. Cross-sections typically moved under twofold, but at worst by over 10⁵ (in Ge). By the later, fuller set of those repeats, about one in nine distances between the minima, and one in seven Huang–Rhys factors, moved by 10% or more. Searching 26 crossings in all coordinates changed their barriers by about 20% of their mean, and lowered 5 by over 0.1 eV. In a small cell, VASP's HSE06 repeated 172 sums of the two relaxation energies to 0.3% of their mean in the wider gaps, and to 0.5% in the narrower. In one more it ended in another electronic state, and was 55% higher. A barrier that rests on an extended curve is rough. Searching 61 defects again, with three times the random moves, found a lower state at 7 of their 183 stable charges (4%).", "definitions": "Q is the mass-weighted distance along the straight line from the higher charge's minimum (x = 0) to the lower's (x = 1). A charge's relaxation energy is its energy at the other's structure above its own minimum. Its phonon energy is from the cell's curvature along Q about that minimum, and its Huang–Rhys factor counts the phonons in its relaxation. A barrier on the curves is the least classical energy at which the two states meet, with the carrier at its band's edge. Tunnelling or a crossing off the line can make a real activation energy far lower, and a repulsive centre's field adds to it. Marcus's is (released − λ)²/4λ, for the mean relaxation energy λ, where the two are within twofold. A capture is inverted if it releases more than the final charge's relaxation energy. Light's energies are vertical ones, between the level and that band's edge. They're given where they lie in the gap and both charges keep the carrier on the defect, and don't show that it glows. A width is at half height, for a Gaussian. It takes one vibration along the line for all those in the cell, and so is narrower than they would give wherever soft and stiff ones both take part. A cross-section is for direct capture by many phonons alone, into one final structure, and is the coefficient over √(3kT/m), with the density-of-states mass. It leaves out capture through excited or hydrogen-like states, other vibrations, Auger capture and light, so a real one can be far larger. The carrier is taken to be in its band, though many oxides trap holes by themselves. A host's atom between the sites, with an empty site beside it, has sometimes just swung aside by about 1 Å, with its bonds whole. A small v is a vacancy.", "notes_with_values_in_HSE06_unless_they_name_another_method": ["Some of these results are doubtful; see the notes after them."], "band_gap_eV": {"HSE06": 8.11, "DD-r²SCAN": 10.15, "HISS": 9.45, "r²SCAN": 7.15}, "level_above_valence_band_eV": {"HSE06": 7.85, "DD-r²SCAN": 8.92, "HISS": 8.57, "r²SCAN": 7.04}, "distance_between_the_minima_u½Å": {"HSE06": 1.24, "DD-r²SCAN": 1.28, "HISS": 1.24, "r²SCAN": 1.32}, "longest_move_of_an_atom_Å": {"HSE06": 0.11, "DD-r²SCAN": 0.11, "HISS": 0.11, "r²SCAN": 0.11}, "part_of_each_relaxation_energy_from_ions_beyond_the_cell_eV": 0.39, "states": [{"charge": -1, "net_spin_μB": 1, "structure_in_HSE06": "One Zr lies on a 6-fold site of Al, with 6 O at 2.02 to 2.17 Å. One Mg lies on a 6-fold site of Al, with 6 O at 1.94 to 2.13 Å. Those two atoms are 2.81 Å apart.", "relaxation_energy_eV": {"HSE06": 1.13, "DD-r²SCAN": 1.2, "HISS": 1.19, "r²SCAN": 1.13}, "phonon_energy_meV": {"HSE06": 66, "DD-r²SCAN": 66, "HISS": 68, "r²SCAN": 62}, "Huang_Rhys_factor": {"HSE06": 15.0, "DD-r²SCAN": 16.0, "HISS": 15.0, "r²SCAN": 15.0}}, {"charge": -2, "net_spin_μB": 2, "structure_in_HSE06": "One Zr lies on a 6-fold site of Al, with 6 O at 2.13 to 2.21 Å. One Mg lies on a 6-fold site of Al, with 6 O at 1.96 to 2.10 Å. Those two atoms are 2.82 Å apart.", "relaxation_is_a_rough_one_from_an_extended_curve_in": "r²SCAN", "relaxation_energy_eV": {"HSE06": 1.12, "DD-r²SCAN": 1.2, "HISS": 1.18, "r²SCAN": 1.1}, "phonon_energy_meV": {"HSE06": 63, "DD-r²SCAN": 64, "HISS": 65, "r²SCAN": 60}, "Huang_Rhys_factor": {"HSE06": 15.0, "DD-r²SCAN": 16.0, "HISS": 16.0, "r²SCAN": 15.0}}], "electron_capture": {"reaction": "Mg_Al–Zr_Al(-1) + e⁻ → Mg_Al–Zr_Al(-2)", "centre": "repulsive", "energy_released_eV": {"HSE06": 0.26, "DD-r²SCAN": 1.23, "HISS": 0.87, "r²SCAN": 0.12}, "barrier_on_the_curves_eV": {"DD-r²SCAN": 0.0, "HISS": 0.02}, "Marcus's_barrier_eV": {"HSE06": 0.17, "DD-r²SCAN": 0.0, "HISS": 0.02, "r²SCAN": 0.22}, "absorbed_light_that_frees_the_carrier_eV": {"HSE06": 1.39, "DD-r²SCAN": 2.43, "HISS": 2.06, "r²SCAN": 1.24}, "doubts_on_the_cross_section": "The coupling is that of one of several orbitals of nearly the same energy, so the carrier's own may differ.", "direct_multiphonon_cross_section_at_300_K_cm²": {"HSE06": 5.3e-20, "DD-r²SCAN": 1.3e-17, "HISS": 6.5e-18, "r²SCAN": 5.3e-21}, "its_range_among_the_hybrids_in_decades": 2.4, "in_HSE06": {"coupling_eV_per_u½Å": 0.027, "coupling_taken_at": "Mg_Al–Zr_Al(-2)", "Sommerfeld_factor_at_300_K": 0.011, "coefficient_at_300_K_cm³_per_s": 1e-12, "cross_section_cm²": {"150 K": 6.5e-21, "450 K": 2.2e-19}, "its_activation_energy_near_300_K_eV": 0.09}}, "hole_capture": {"reaction": "Mg_Al–Zr_Al(-2) + h⁺ → Mg_Al–Zr_Al(-1)", "centre": "attractive", "energy_released_eV": {"HSE06": 7.85, "DD-r²SCAN": 8.92, "HISS": 8.57, "r²SCAN": 7.04}, "barrier_rests_on_an_extended_curve_in": "HSE06, DD-r²SCAN, HISS and r²SCAN", "barrier_on_the_curves_eV": {"HSE06": "over 2.5", "DD-r²SCAN": "over 2.5", "HISS": "over 2.5", "r²SCAN": "over 2.5"}, "Marcus's_barrier_eV": {"HSE06": "over 2.5", "DD-r²SCAN": "over 2.5", "HISS": "over 2.5", "r²SCAN": "over 2.5"}, "emitted_light_eV": {"HSE06": 6.72, "DD-r²SCAN": 7.72, "HISS": 7.39, "r²SCAN": 5.91}, "its_width_at_0_K_eV": {"HSE06": 0.69, "DD-r²SCAN": 0.71, "HISS": 0.71, "r²SCAN": 0.68}, "absorbed_light_that_frees_the_carrier_eV": {"DD-r²SCAN": 10.12}, "doubts_on_the_cross_section": "In HSE06 the capture releases over three times its relaxation energy, where one vibration gives far too little, and other routes usually take over. The coupling along the line is very weak, as it is where symmetry forbids it, so other vibrations, or a band just past the edge, may carry the capture. The coupling is that of one of several orbitals of nearly the same energy, so the carrier's own may differ. An attractive centre often captures much faster through its hydrogen-like states.", "direct_multiphonon_cross_section_at_300_K_cm²": {"HSE06": "under 1e-24", "DD-r²SCAN": "under 1e-24", "HISS": "under 1e-24", "r²SCAN": "under 1e-24"}, "in_HSE06": {"coupling_eV_per_u½Å": 0.002, "coupling_taken_at": "Mg_Al–Zr_Al(-2)", "Sommerfeld_factor_at_300_K": 31.0}}, "agreement_between_methods": {"the_level_lies": {"in the gap's upper half": "HSE06, DD-r²SCAN, HISS and r²SCAN"}, "the_lower_barrier_on_the_curves_is": {"the electron's": "HSE06, DD-r²SCAN, HISS and r²SCAN"}, "the_electron's_capture_is": {"not inverted": "HSE06, HISS and r²SCAN", "inverted": "DD-r²SCAN"}, "the_hole's_capture_is": {"inverted": "HSE06, DD-r²SCAN, HISS and r²SCAN"}, "range_of_λ_among_the_hybrids_as_percent_of_its_mean": 6}, "atoms_in_HSE06": {"orbital_that_takes_the_carrier": "By Löwdin's projections at x = 0.5 and one k-point, which can make like atoms differ, it has 84% on Zr1 (mostly d), and 0% on the half of the atoms that is furthest from the defect.", "bonds_and_near_distances_that_change_most_Å_from_-1_to_-2": ["O4–Zr1 2.019 → 2.133", "Al1–O4 2.008 → 1.920", "O7–Zr1 2.130 → 2.211", "O9–Zr1 2.144 → 2.212", "Al3–O4 1.879 → 1.820", "O10–Al2 1.967 → 2.023"], "columns": "atom | place at x = 0, in Å from the defect's middle | move to x = 1, in Å | moments at x = 0 and 1, in μB | Bader charges likewise", "nearest_atoms": ["Zr1 | 0.01 0.02 -1.41 | -0.01 -0.04 -0.04 | 0.69 1.31 | 2.18 1.63", "Mg1 | -0.01 -0.02 1.41 | 0.01 -0.01 -0.04 | 0.01 0.01 | 1.74 1.74", "O1 | -0.77 1.58 2.20 | 0.01 -0.01 0.01 | 0.00 0.00 | -1.72 -1.72", "O2 | -1.00 -1.49 2.20 | 0.00 0.00 0.01 | 0.00 0.00 | -1.72 -1.72", "O3 | 1.77 -0.16 2.20 | 0.00 0.00 0.01 | 0.00 0.00 | -1.72 -1.72", "O4 | -1.03 1.53 -2.24 | -0.08 0.08 -0.01 | 0.01 0.07 | -1.64 -1.71", "O5 | 1.92 0.10 -2.24 | 0.05 0.02 -0.01 | 0.05 0.07 | -1.67 -1.71", "O6 | -0.82 -1.73 -2.24 | -0.03 -0.08 -0.01 | 0.04 0.07 | -1.67 -1.71", "O7 | 0.76 -1.40 -0.01 | 0.03 -0.05 0.06 | 0.00 0.04 | -1.64 -1.68", "O8 | -1.62 0.00 0.02 | 0.00 0.00 0.03 | 0.04 0.04 | -1.66 -1.68", "O9 | 0.87 1.35 0.04 | -0.02 0.02 0.01 | 0.03 0.04 | -1.65 -1.68", "Al1 | -2.45 1.38 -0.82 | 0.05 -0.02 -0.03 | 0.01 0.03 | 2.58 2.58", "Al2 | -0.01 -2.84 -0.86 | 0.01 0.04 0.01 | 0.01 0.03 | 2.59 2.58", "Al3 | -2.40 1.38 -3.52 | 0.00 0.02 0.01 | 0.00 0.01 | 2.59 2.59", "O10 | -0.73 -4.12 -2.17 | 0.01 -0.04 0.00 | 0.00 0.00 | -1.72 -1.72"]}, "curves_in_HSE06": {"columns": "x | Q in u½Å | the cell's energy in eV above its own minimum, of Mg_Al–Zr_Al(-1) | of Mg_Al–Zr_Al(-2). Brackets mark a point that the curve leaves out, as one charge's electrons are changing their state there or before it, and a dash one that wasn't obtained.", "points": ["-1.75 | -2.17 | 2.601 | –", "-1.29 | -1.60 | 1.405 | –", "-0.86 | -1.06 | 0.607 | –", "-0.43 | -0.53 | 0.147 | (1.215)", "0.00 | 0.00 | 0.000 | (0.726)", "0.25 | 0.31 | 0.049 | 0.414", "0.50 | 0.62 | 0.192 | 0.185", "0.75 | 0.93 | 0.423 | 0.046", "1.00 | 1.24 | 0.739 | 0.000", "1.44 | 1.78 | (1.459) | 0.140", "1.90 | 2.36 | – | 0.598", "2.38 | 2.95 | – | 1.396", "2.90 | 3.59 | – | 2.594"]}, "host_crystal": {"primitive_cell_Å": ["-4.7596 0.0000 0.0000", "2.3798 -4.1219 0.0000", "-2.3798 1.3740 4.3321"], "supercell_matrix": [[-2, -3, -1], [0, 2, -1], [3, 0, -1]], "nearest_image_Å": 12.7, "means_over_directions_in_r²SCAN": {"optical_permittivity": 3.1, "static_permittivity": 10.1, "mean_longitudinal_optical_phonon_meV": 108}, "masses_of_one_band_and_valley_in_HSE06": {"electron": {"density_of_states": 0.38, "harmonic_mean": 0.38}, "hole": {"density_of_states": 2.1, "harmonic_mean": 0.9}}}, "notes_on_the_results": {"notes_with_values_in_HSE06_unless_they_name_another_method": ["This Mg_Al–Zr_Al(-1) lies 0.05 eV above the lowest that was found at that charge. The level between the two charges' lowest states is at 7.91 eV from the valence band's edge.", "In the search for starts this pair at -2 lay above its separated parts at every Fermi level, so there it isn't bound, and would last only while they can't move.", "In HSE06 the carrier changes its orbital on the defect between the minima. The curves keep to one orbital, so barriers beyond that change are less sure."]}, "run_times": ["HSE06 relaxation and search for lower electronic states in our DFT code, 3 runs (190 atoms): 28 to 57 s each on one H100.", "HSE06 in our DFT code: both charges' relaxations, the points of both curves, and the searches for lower electronic states (190 atoms): 364 s on one H100.", "HSE06 relaxation of the perfect supercell, and band edges in the primitive cell, in our DFT code (190 atoms): 22 s on one H200.", "HSE06 electron–phonon couplings with the band edges in our DFT code (190 atoms): 123 s on one H100.", "DD-r²SCAN in our DFT code: both charges' relaxations, the points of both curves, and the searches for lower electronic states (190 atoms): 388 s on one H100.", "DD-r²SCAN relaxation of the perfect supercell, and band edges in the primitive cell, in our DFT code (190 atoms): 14 s on one H200.", "HISS in our DFT code: both charges' relaxations, the points of both curves, and the searches for lower electronic states (190 atoms): 428 s on one H100.", "HISS relaxation of the perfect supercell, and band edges in the primitive cell, in our DFT code (190 atoms): 28 s on one H200.", "r²SCAN in our DFT code: both charges' relaxations, the points of both curves, and the searches for lower electronic states (190 atoms): 1,489 s on 32 vCPUs (AMD EPYC 9755).", "r²SCAN relaxation of the perfect supercell, and band edges in the primitive cell, in our DFT code (190 atoms): 12 s on 32 vCPUs (AMD EPYC)."]}